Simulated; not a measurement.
{"formula": "Na3WO4Cl", "space_group": "P4/nmm", "property": "the band gap as a Kohn–Sham gap plus an explicit derivative discontinuity", "method": {"name": "the GLLB-SC potential, starting from the crystal as relaxed in r²SCAN", "program": "GPAW 26.7.0", "in_general": "Kuisma and colleagues' potential (2010) models exact exchange, and jumps when an electron is added. It runs self-consistently on the ground state's structure, in any antiferromagnetic order, without spin–orbit coupling. Against measured gaps (Tran and Blaha's list, 2017), at measured cells, ours err by 0.35 eV without bias for 29 common s–p semiconductors. They average 0.8 eV too high for 19 wide-gap insulators, and 0.9 too low for four copper(I) compounds. GPAW gives the levels and the discontinuity, and our own scripts find the band edges. Any check in JDFTx uses pseudopotentials from an atomic solver of our own, since it can't read GPAW's files."}, "values": {"band_gap_in_GLLB-SC_in_eV": null, "excess_of_the_least_direct_gap_over_the_band_gap_in_GLLB-SC_in_eV": null}, "structure": {"origin_choice": 2, "cell": {"a": 7.466, "c": 5.31}, "sites": [["Na", "2c", 0.25, 0.25, 0.3536], ["Na", "4d", 0, 0, 0], ["W", "2b", 0.75, 0.25, 0.5], ["O", "8i", 0.25, 0.5593, 0.298], ["Cl", "2c", 0.25, 0.25, 0.8386]], "relaxed_in": "r²SCAN", "starting_structure": "a measured one from the Crystallography Open Database"}, "notes_on_the_results": {"notes": ["Band gap in GLLB-SC, by GPAW, on the structure that r²SCAN gave: not settled, since the electrons did not reach self-consistency."]}, "run_times": {"this_calculation": ["GPAW, GLLB-SC ground state and band-edge search, with its SCF unconverged (18 atoms, 45 k-points): 18 min on 16 vCPUs (AMD EPYC)."]}}